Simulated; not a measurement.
{"formula": "LaTi2Al20", "space_group": "Fd-3m", "property": "sound speeds, the Debye temperature, and rough estimates of the thermal conductivity", "method": {"name": "Christoffel's equation for sound, starting from the crystal as relaxed in vdW-DF2", "program": "VASP 6.6.1", "run_in": "vdW-DF2", "by_quantity": ["Debye temperature, longitudinal speed of sound, transverse speed of sound: vdW-DF2, from the elastic constants"], "in_general": "The elastic constants, from strained cells in the ground state's own method, give the speeds and the Debye temperature. Cahill's model gives the conductivity of a glass, and Slack's formula a rough one for the crystal, with no scattering calculated and the anharmonicity guessed from Poisson's ratio. In our test on 51 measured crystals, with r²SCAN's elastic constants, Slack's was typically off by a factor of 2.6, either way. The ground state's own program gives the stresses. Our own scripts fit the elastic constants to them, and apply the published formulas."}, "structure": {"origin_choice": 2, "cell": {"a": 14.948}, "sites": [["La", "8a", 0.125, 0.125, 0.125], ["Ti", "16d", 0.5, 0.5, 0.5], ["Al", "16c", 0, 0, 0], ["Al", "48f", 0.4857, 0.125, 0.125], ["Al", "96g", 0.0589, 0.0589, 0.3251]], "relaxed_in": "vdW-DF2", "starting_structure": "a measured one from the Crystallography Open Database"}, "values": {"longitudinal_sound_speed_of_a_polycrystal_in_km/s": 6.68, "shear_sound_speed_of_a_polycrystal_in_km/s": 4.09, "Debye_mean_of_the_sound_speeds_in_km/s": 4.52, "highest_sound_speed_in_any_direction_in_km/s": 6.79, "lowest_sound_speed_in_any_direction_in_km/s": 3.9, "acoustic_impedance_of_a_polycrystal_in_MRayl": 20.6, "Debye_temperature_from_the_elastic_constants_in_K": 512, "least_lattice_thermal_conductivity_at_300_K_by_Cahill's_model_in_W/(m_K)": 1.02, "lattice_thermal_conductivity_at_300_K_by_Slack's_formula_in_W/(m_K)": null}, "notes_on_the_results": {"notes": ["Sound, from the elastic constants by VASP's vdW-DF2: in a polycrystal 6.68 km/s lengthwise and 4.09 in shear, from a bulk modulus of 68.5 GPa, a shear modulus of 51.6 GPa and a density of 3.08 g/cm³. Its acoustic impedance is 20.6 MRayl.", "The three waves' speeds in km/s are 6.52, 4.23 and 4.23 along a. Over all directions they range from 3.90 to 6.79.", "Debye temperature: 512 K, from a mean speed of 4.52 km/s, which is over the single crystal's directions and weights the slowest waves most.", "Cahill's model gives 1.02 W/(m K) at 300 K for the conductivity that its lattice would have as a glass, which is roughly the least that it could have.", "In vdW-DF2 it is a metal, whose electrons carry and scatter heat, so Slack's estimate is left out."]}, "run_times": {"this_calculation": ["The learned potential PET-OMat, finite-difference Hessian to precondition DFT's relaxation, 2 runs (46 atoms): 11 to 14 s each on 4 vCPUs (Intel Xeon).", "VASP, vdW-DF2 relaxation in a fixed cell for the elastic constants, 2 runs (46 atoms, 6×6×6 k-mesh, 3 steps): 36 to 44 min each on 32 vCPUs.", "Together these used 43 vCPU-hours."]}}